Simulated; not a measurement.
{"material": "amorphous Si₇₄Ge₁₆Sr₁₀ oxide", "family": "silicate glasses and oxynitrides", "design": {"base": "Si", "second": "Sr", "second_percent": 10, "third": "Ge", "third_percent": 16, "fourth": null, "fourth_percent": 0, "nitrogen": 0}, "nominal_atomic_percent": {"Ge": 5.52, "O": 65.52, "Si": 25.52, "Sr": 3.45}, "method": "One cell of this glass, which learned potentials quenched from the melt and DFT then relaxed. One cell's values scatter about the glass's. Springs kept the hot anions from pairing. So fast a quench leaves more disorder than a real glass has, and the composition may really crystallise or unmix. VASP then calculated the cells in r²SCAN+rVV10 at one k-point, without spin. A cell counts as relaxed if no force is over 0.15 eV/Å. A learned potential proposes how the ions follow a strain or a field, and directions in which it slides are pinned. That can leave one cell's modulus a fifth too high. The moduli are Voigt's averages, an upper bound. Neighbours are counted within 1.32 times the cation's usual distance to its three nearest anions, and their means are over the cations. The mean bond length averages each kind of bond's median. The formation energy is from the elements' crystals and molecules, whose runs had their own cutoff and k-meshes, with no correction. The electrons' responses are plain r²SCAN's. The spectrum is of independent electrons on a finer mesh, with the empty bands raised by HSE06's shift. Tauc's line is fitted where α is 30,000 to 200,000 per cm, and no gap is given where it ends well below the cells' lowest transitions. The index is at 633 nm, from ε∞ in a finite field, with that spectrum's dispersion.", "check_against_measurements": {"summary": "Against measurements on dense films and bulk glasses of oxides and oxynitrides, this method's mean error, and its root-mean-square error in a change, were: density 1% low and 5% (45 cases); Young's modulus 18% low and 21% (29 cases); index 1% high and 3% (34 cases); dielectric constant κ 3% low and 37% (76 cases); Tauc gap 13% low and 23% (31 cases, and 1 with no value). Over amorphous materials of all sorts, they were 1% high and 2% for 50 bond lengths, and 1% high and 13% for 53 coordination numbers. No formation energy or thermal conductivity was compared.", "properties": {"density": {"bar": "met", "least_change_taken_as_resolved": "12%"}, "Young's modulus": {"bar": "missed, with an error in a change of 21% (23% among films), against a bar of 11% and 64% for predicting no change", "least_change_taken_as_resolved": "26%"}, "refractive index": {"bar": "missed, with an error in a change of 4.1% among films, against a bar of 3.5% and 19% for predicting no change", "least_change_taken_as_resolved": "7%"}, "dielectric constant κ": {"bar": "missed, with an error in a change of 37% (45% among films), against a bar of 15% and 90% for predicting no change", "least_change_taken_as_resolved": "57%"}, "Tauc gap": {"bar": "missed, with an error in a change of 23%, against a bar of 9% and 39% for predicting no change", "least_change_taken_as_resolved": "26%"}, "mean bond length": {"bar": "missed, with an error in a change of 2.7% among films, against a bar of 2% and 22% for predicting no change", "least_change_taken_as_resolved": "4%"}, "mean coordination number": {"bar": "missed, with an error in a change of 13% (15% among films), against a bar of 10% and 69% for predicting no change", "least_change_taken_as_resolved": "17%"}}}, "atoms_in_the_cell": {"Ge": 5, "O": 66, "Si": 26, "Sr": 4}, "density_g_per_cm3": 2.668, "youngs_modulus_gpa": 68.803, "mean_coordination": 4.343, "mean_bond_length_angstrom": 1.802, "formation_energy_ev_per_atom": -2.832, "static_dielectric_constant": 5.049, "refractive_index": 1.509, "tauc_gap_ev": 6.094, "bulk_modulus_gpa": 45.947, "shear_modulus_gpa": 27.512, "electronic_dielectric_constant": 2.248, "hse06_gap_between_levels_at_gamma_ev": 5.631, "failures": [], "structure_from_the_learned_potential": {"cubic_cell_side_angstrom": 11.618, "positions_angstrom": {"Ge": [[1.811, 7.502, 0.168], [4.74, 8.491, 8.863], [3.207, 3.878, 4.652], [0.142, 10.622, 7.674], [8.518, 10.953, 4.592]], "O": [[6.088, 9.824, 9.358], [8.797, 5.464, 2.149], [6.423, 2.742, 6.054], [0.628, 7.179, 7.787], [3.122, 7.869, 7.862], [0.305, 4.828, 9.908], [9.638, 4.476, 8.632], [8.916, 2.892, 6.651], [5.861, 5.289, 6.948], [7.342, 10.685, 3.287], [7.336, 1.44, 8.137], [7.888, 0.512, 5.704], [5.608, 7.954, 7.377], [1.903, 7.471, 10.069], [2.895, 4.226, 10.688], [7.392, 6.548, 8.721], [3.915, 9.792, 6.15], [0.699, 0.169, 8.87], [2.321, 7.706, 5.51], [4.931, 0.601, 8.739], [7.299, 6.303, 0.072], [1.182, 0.307, 4.406], [2.28, 10.129, 2.89], [9.368, 6.933, 4.276], [1.374, 9.693, 6.929], [1.956, 7.505, 3.053], [4.946, 7.366, 10.136], [2.572, 1.026, 2.245], [0.311, 8.307, 0.474], [6.216, 2.01, 10.572], [11.082, 6.611, 2.391], [10.537, 9.205, 2.49], [10.011, 11.381, 3.852], [0.732, 5.694, 4.766], [1.81, 5.882, 0.756], [9.652, 5.162, 11.216], [4.459, 8.561, 3.082], [1.376, 1.495, 6.726], [5.41, 3.221, 8.415], [0.207, 11.494, 1.989], [2.39, 5.349, 8.46], [2.614, 3.572, 1.577], [9.187, 11.125, 1.369], [10.75, 9.388, 8.464], [1.747, 2.727, 9.01], [4.852, 11.454, 11.198], [3.657, 9.893, 9.286], [4.097, 2.808, 3.58], [7.104, 9.497, 0.844], [11.19, 4.345, 6.53], [4.485, 5.394, 0.748], [3.94, 3.631, 6.223], [6.851, 0.554, 1.13], [7.441, 7.081, 5.962], [10.923, 2.275, 8.228], [10.448, 4.419, 3.892], [3.042, 8.489, 0.924], [9.887, 7.604, 6.782], [11.094, 2.333, 5.055], [4.701, 2.037, 1.108], [3.326, 5.582, 4.26], [1.563, 3.359, 4.615], [10.243, 6.945, 9.382], [9.441, 7.575, 0.653], [10.998, 11.531, 6.365], [8.482, 9.334, 5.319]], "Si": [[0.063, 4.04, 4.956], [10.186, 3.489, 7.45], [1.786, 4.25, 9.521], [3.49, 2.344, 2.146], [10.42, 10.818, 2.365], [1.573, 11.571, 2.896], [3.025, 4.806, 0.608], [2.956, 8.703, 2.59], [10.78, 7.933, 1.53], [2.701, 8.892, 6.52], [0.316, 1.065, 5.539], [6.642, 6.672, 7.347], [5.407, 3.749, 6.835], [8.756, 6.052, 0.64], [1.998, 6.913, 8.578], [0.81, 1.678, 8.226], [7.584, 10.794, 1.609], [9.968, 5.797, 3.256], [2.01, 6.572, 4.402], [5.988, 1.791, 8.963], [5.647, 1.097, 0.227], [8.869, 7.74, 5.558], [4.872, 10.887, 9.672], [10.797, 7.787, 8.089], [7.693, 1.869, 6.593], [10.373, 5.333, 9.783]], "Sr": [[5.718, 9.056, 5.005], [5.748, 5.092, 10.251], [5.431, 7.637, 1.023], [7.927, 8.398, 10.291]]}}, "structure_relaxed_by_dft": {"cubic_cell_side_angstrom": 11.587, "positions_angstrom": {"Ge": [[1.811, 7.499, 0.158], [4.71, 8.466, 8.842], [3.19, 3.865, 4.639], [0.134, 10.586, 7.655], [8.517, 10.93, 4.581]], "O": [[6.053, 9.798, 9.339], [8.758, 5.456, 2.146], [6.388, 2.742, 6.035], [0.625, 7.126, 7.748], [3.112, 7.848, 7.827], [0.318, 4.804, 9.877], [9.603, 4.454, 8.626], [8.887, 2.894, 6.632], [5.822, 5.283, 6.919], [7.345, 10.632, 3.271], [7.307, 1.437, 8.115], [7.859, 0.514, 5.686], [5.588, 7.944, 7.351], [1.886, 7.461, 10.027], [2.901, 4.205, 10.675], [7.374, 6.53, 8.689], [3.91, 9.801, 6.165], [0.702, 0.153, 8.855], [2.343, 7.699, 5.47], [4.894, 0.602, 8.716], [7.285, 6.297, 0.042], [1.172, 0.299, 4.388], [2.29, 10.101, 2.892], [9.348, 6.933, 4.253], [1.345, 9.647, 6.886], [1.952, 7.482, 3.026], [4.897, 7.327, 10.11], [2.581, 1.025, 2.241], [0.315, 8.307, 0.477], [6.203, 2.0, 10.544], [11.059, 6.583, 2.373], [10.511, 9.181, 2.503], [10.003, 11.371, 3.834], [0.736, 5.682, 4.762], [1.797, 5.875, 0.745], [9.649, 5.141, 11.211], [4.466, 8.532, 3.085], [1.371, 1.473, 6.706], [5.376, 3.217, 8.396], [0.223, 11.46, 1.959], [2.41, 5.323, 8.436], [2.602, 3.582, 1.602], [9.171, 11.091, 1.351], [10.718, 9.345, 8.446], [1.769, 2.701, 8.993], [4.823, 11.429, 11.18], [3.615, 9.864, 9.279], [4.101, 2.799, 3.582], [7.089, 9.47, 0.817], [11.174, 4.332, 6.529], [4.48, 5.389, 0.762], [3.894, 3.623, 6.222], [6.827, 0.552, 1.145], [7.412, 7.066, 5.931], [10.901, 2.261, 8.213], [10.415, 4.414, 3.89], [3.052, 8.477, 0.914], [9.849, 7.555, 6.775], [11.051, 2.324, 5.05], [4.69, 2.06, 1.099], [3.327, 5.566, 4.235], [1.549, 3.341, 4.589], [10.227, 6.917, 9.373], [9.414, 7.567, 0.654], [10.948, 11.49, 6.344], [8.479, 9.32, 5.327]], "Si": [[0.058, 4.026, 4.949], [10.157, 3.476, 7.44], [1.801, 4.227, 9.498], [3.488, 2.347, 2.147], [10.403, 10.795, 2.35], [1.579, 11.537, 2.88], [3.018, 4.803, 0.619], [2.964, 8.68, 2.581], [10.754, 7.918, 1.53], [2.698, 8.88, 6.496], [0.304, 1.051, 5.52], [6.614, 6.658, 7.317], [5.369, 3.742, 6.819], [8.731, 6.043, 0.636], [1.997, 6.884, 8.544], [0.818, 1.662, 8.213], [7.57, 10.76, 1.598], [9.937, 5.786, 3.244], [2.01, 6.558, 4.38], [5.958, 1.786, 8.94], [5.631, 1.1, 0.233], [8.845, 7.721, 5.544], [4.831, 10.859, 9.655], [10.771, 7.746, 8.07], [7.662, 1.872, 6.571], [10.354, 5.306, 9.77]], "Sr": [[5.707, 9.077, 5.004], [5.731, 5.075, 10.228], [5.436, 7.622, 1.018], [7.923, 8.393, 10.241]]}}, "run_times": ["melt and quench on the learned potential PET-MAD-S 1.6 (with VASP's single points, to correct its pressure), 6 runs (99 to 102 atoms): 4,808 to 7,058 s each on 4 vCPUs (AMD EPYC).", "r²SCAN+rVV10 relaxation in VASP, 6 runs (99 to 102 atoms): 527 to 3,097 s each on 16 vCPUs (AMD EPYC, Intel Xeon).", "r²SCAN response to a field in VASP, 4 runs (99 to 102 atoms): 914 to 2,741 s each on 16 vCPUs (AMD EPYC, Intel Xeon).", "r²SCAN+rVV10 force constants in VASP, 4 runs (99 to 102 atoms): 1,252 to 1,494 s each on 16 vCPUs (AMD EPYC, Intel Xeon).", "r²SCAN+rVV10 elastic constants in VASP, 6 runs (99 to 102 atoms): 1,915 to 3,014 s each on 16 vCPUs (AMD EPYC, Intel Xeon).", "HSE06 levels in VASP, 4 runs (99 to 102 atoms): 180 to 227 s each on 16 vCPUs (AMD EPYC, Intel Xeon).", "r²SCAN optical spectrum in VASP, 4 runs (99 to 102 atoms): 408 to 935 s each on 16 vCPUs (AMD EPYC, Intel Xeon).", "r²SCAN response to a field in VASP (again, by damped steps, as the Born charges had missed their sum rule) (99 atoms): 2,896 s on 16 vCPUs (AMD EPYC)."]}